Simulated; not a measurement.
{"formula": "Ni2Si", "space_group": "Pnma", "property": "dilute substitutional solute", "of": {"solute": "Fe"}, "method": {"name": "r²SCAN supercell, relaxed in a fixed cell and corrected for its strain", "program": "dft", "known_error": "In pure non-magnetic metals, plain r²SCAN missed 22 measured heats of solution by 0.13 eV on average and up to 0.5, 32 changes of volume by 0.6 Å³ and up to 3.8, with transition metals' the worst, and 18 bindings with a vacancy by 0.07 eV and up to 0.2, and all three heats at saturation were 0.3 to 0.7 eV too high; no compound was checked."}, "notes": ["One atom of Fe took the place of one of Ni or Si in a supercell of 72 atoms that repeats every 9.3 Å, and the atoms were relaxed in the fixed cell. Each of three unlike sites was calculated.", "No site between the atoms was calculated. Each relaxation kept its starting symmetry, so a lower form with less would have been missed. Zero-point motion and the entropy of vibrations are left out.", "An element's sites are numbered in the order in which the structure lists them."], "structure": {"cell": {"a": 4.935, "b": 3.698, "c": 7.006}, "sites": [["Ni", "4c", 0.042, 0.25, 0.2058], ["Ni", "4c", 0.1707, 0.25, 0.56], ["Si", "4c", 0.2102, 0.25, 0.8857]], "relaxed_in": "r²SCAN", "starting_structure": "a measured one from the Crystallography Open Database"}, "values": {"replaces": "Ni", "site": ["Ni", "4c", 0.042, 0.25, 0.2058], "heat_of_solution_from_its_element_eV": 0.01, "chemical_potential_of_the_replaced_atom_for_that_heat_from_its_element_eV": -0.64, "heat_of_solution_at_saturation_eV": 0.22, "change_of_volume_Å3_per_solute_atom": 1.1, "solute_moment_μB": 2.0}, "ground_state": {"method": "r²SCAN", "program": "dft", "energy_above_hull_meV_per_atom": 0, "magnetic_order": "none"}, "notes_on_the_results": {"notes": ["Its heat of solution on Ni1 is 0.01 eV, counted from ferromagnetic bcc Fe (space group Im-3m). That is for the growth of the host that favours the solute most, with a chemical potential, counted from the element at 0 K, of −0.64 eV for Ni, in equilibrium with solid NiSi from the Materials Project. It would be 0.16 eV on Ni2 and 0.32 eV on Si, in the growth that favours each. At saturation the heat on Ni1 is 0.22 eV, with chemical potentials, counted from the elements at 0 K, of −0.16 eV for Fe and −0.58 eV for Ni, in equilibrium with solid Fe₅NiSi₂ (structure by analogy) and solid Fe₃NiSi₄ (structure by analogy). The higher that is, the less dissolves. r²SCAN puts the magnetic metal Fe too low in energy beside many of its compounds, so a heat that is counted from it may be some tenths of an eV too high, above all where the solute loses its moment.", "Relaxing moves the nearest atoms: 5 Si by 0.01 Å outwards on average; 8 Ni by 0.02 Å outwards on average. By the cell's stress and the host's bulk modulus, each atom of Fe would swell the crystal by 1.1 Å³, or 11% of a mean atom's volume. The Fe has a moment of 2.05 μB. A real solute's may fluctuate or be screened, which this calculation can't show, and its size and heat depend on it."]}, "run_times": {"this_property": ["Choice of a supercell: 2 s on 16 vCPUs (Intel Xeon).", "r²SCAN single point, 6 runs: from 42 s (12 atoms, 1,152 k-points) to 3.0 min (72 atoms, 24 k-points, spin-polarised) on 16 vCPUs, summing to 9.7 min.", "r²SCAN single point, 3 runs (72 atoms, 192 k-points, spin-polarised): 8.6 to 13 min each on 32 vCPUs (AMD EPYC), summing to 30 min.", "r²SCAN relaxation in a fixed cell, 9 runs (72 atoms, 24 k-points): from 71 s (4 steps) to 3.8 min (spin-polarised, 5 steps) on 16 vCPUs (AMD EPYC), summing to 21 min.", "Together these used 24 vCPU-hours.", "Its runs, timed or not, include those on the perfect crystal, but not any shared ones behind its elements' energies and its competing phases."]}}